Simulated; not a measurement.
{"formula": "Na4Np3PuS8", "space_group": "R-3m", "property": "Mössbauer parameters", "of": {"nucleus": "237Np"}, "method": {"name": "r²SCAN", "program": "dft", "known_error": "In our tests its isomer shifts missed 6 measured ones by 6 mm/s on average, of a range of 92."}, "notes": ["The parameters are for atoms at rest. They are calculated with harder PAW data than usual. Velocities are for the γ ray of 59.54 keV. The coupling is eQVzz, for the ground level's tabulated quadrupole moment Q of +3886 mb (Stone, IAEA, INDC(NDS)-0833, 2021).", "The isomer shift is against NpAl₂, from the density at the nucleus by a straight line that is fitted to the measured shifts of 6 sites. So few sites, of which only one is in a metal, make the known error itself unsure. The one of Np(VI) was missed by 16 mm/s when it was left out of the fit. We haven't compared this nucleus's calculated couplings with measured ones.", "Spin–orbit coupling is left out, which can move the gradients at and beside Np and Pu. In our tests it moved some heavy elements' by next to nothing, and Bi's in Bi₂Se₃ by over half.", "The gradients are those of the magnetic state, whose order, uneven filling of the orbitals or slight distortion can give a site a gradient or an asymmetry that the structure's symmetry forbids.", "The remaining notes are on the crystal's structure and ground state.", "A partly filled 5f shell has several states in r²SCAN, and a calculation can end in one that is up to 0.1 eV per atom above the lowest, with another gap and another ranking of the magnetic orders.", "The ground state's moments on neptunium and plutonium are the spins alone, without the orbital moments that spin–orbit coupling brings. The real moments on neptunium and plutonium, and their order, may be quite different, or they may vanish.", "r²SCAN puts the filled 5f levels of neptunium and plutonium too high and the empty ones too low, so the real gap may be much wider than r²SCAN's.", "The ground state's two gaps alone don't show whether spin–orbit coupling has inverted the bands.", "With spin–orbit coupling a gap in r²SCAN is usually too narrow, unless the bands are inverted, so it needn't be nearer the real one than the gap without.", "r²SCAN can choose the wrong magnetic order, or give one to a crystal that really has none."], "structure": {"cell": {"a": 8.199, "c": 19.799}, "sites": [["Na", "3a", 0, 0, 0], ["Na", "9e", 0.5, 0, 0], ["Np", "9d", 0.5, 0, 0.5], ["Pu", "3b", 0, 0, 0.5], ["S", "6c", 0, 0, 0.2444], ["S", "18h", 0.1667, 0.8333, 0.0895]], "relaxed_in": "r²SCAN", "starting_structure": "a calculated one from the Alexandria database"}, "values": {"sites": {"Np": {"isomer_shift_mm_per_s": 22, "quadrupole_coupling_mm_per_s": null}}}, "ground_state": {"method": "r²SCAN", "program": "dft", "energy_above_hull_meV_per_atom": 0, "magnetic_order": "ferromagnetic", "kind_of_order_is_decided_in_this_method": false}, "notes_on_the_results": {"notes": ["At Np the calculation gives a quadrupole coupling eQVzz of +20.37 to +25.34 mm/s, from Vzz = +10.4 to +13.0 and η = 0.05 to 0.26, with Vzz in 10²¹ V/m².", "No quadrupole coupling is given as a value, since the f shell may be partly filled, and this calculation can't be relied on for which of its orbitals are filled.", "No hyperfine field is given, since at Np it usually comes mostly from the 5f electrons' orbital moment, which needs spin–orbit coupling."]}, "run_times": {"this_property": ["r²SCAN single point with electric field gradients, with its SCF unconverged, 2 runs (16 atoms, 120 k-points, spin-polarised, 800 eV cutoff): 8.5 to 10 min each on 16 vCPUs.", "r²SCAN single point with electric field gradients (16 atoms, 120 k-points, spin-polarised, 800 eV cutoff): 27 min on 32 vCPUs (Intel Xeon).", "Together these used 19 vCPU-hours."]}}